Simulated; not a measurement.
{"formula": "NbCuGa2", "space_group": "P4/mmm", "property": "relaxed structure and formation energy", "method": {"name": "r²SCAN", "program": "dft", "known_error": "On alloys and other crystals with few anions or none in our tests, it missed measured formation enthalpies by 0.05 eV per atom and volumes by 1.5% on average. Its competing phases and elements may have used one too. Put on one zero, their energies agreed within 0.13 meV per atom in nine of ten, but about one magnetic run in fifty ended in another state."}, "notes": ["A learned potential took the relaxation's first steps, and DFT finished it. No distortion of lower symmetry was looked for, except any that an order of spins or orbitals brings, so the crystal may be unstable against one.", "The hull is built from a list of measured and predicted phases of these elements, in the same method. Most of those were relaxed by a learned potential and then loosely by DFT, which in a few left the potential's cell as it was.", "In our tests the cohesive energies of 22 transition metals missed by 0.4 eV per atom on average, and a compound carries its elements' errors in proportion.", "The states at the Fermi level are averaged over about 0.1 eV.", "The formation energy is relative to bcc Nb, fcc Cu and α-Ga.", "Our list of phases has no other structure of this formula, so none was compared."], "structure": {"cell": {"a": 3.943, "c": 3.772}, "sites": [["Nb", "1a", 0, 0, 0], ["Cu", "1c", 0.5, 0.5, 0], ["Ga", "2e", 0, 0.5, 0.5]], "relaxed_in": "r²SCAN", "before_relaxation": {"source": "a calculated one from the Alexandria database", "space_group": "P4/mmm", "cell": {"a": 3.984, "c": 3.803}, "sites": [["Nb", "1a", 0, 0, 0], ["Cu", "1c", 0.5, 0.5, 0], ["Ga", "2e", 0, 0.5, 0.5]]}}, "values": {"formation_energy_eV_per_atom": -0.317, "energy_above_hull_meV_per_atom": 14, "cohesive_energy_eV_per_atom": 4.32, "band_gap_eV": 0.0, "states_at_fermi_level_per_eV_per_atom": 0.2, "unenhanced_sommerfeld_coefficient_mJ_per_K2_per_mol_of_atoms": 0.48, "density_g_per_cm3": 8.38, "volume_Å3_per_atom": 14.66, "magnetic_order": "none", "dimensions_of_bonding": 3, "is_polar": false, "nearest_neighbours_Å": {"Cu–Ga": 2.73, "Nb–Ga": 2.73}, "neighbours": {"Nb": "8 Ga at 2.73 Å and 4 Cu at 2.79 Å [cuboctahedron]", "Cu": "8 Ga at 2.73 Å and 4 Nb at 2.79 Å [cuboctahedron]", "Ga": "4 Nb at 2.73 Å, 4 Cu at 2.73 Å and 4 Ga at 2.79 Å [cuboctahedron]"}, "shortest_distances_of_other_pairs_Å": {"Nb–Nb": 3.77, "Cu–Cu": 3.77}, "lowest_mixture_of_other_formulas": [{"formula": "Nb2CuGa3", "space_group": "Cmcm", "share_of_atoms": 0.629, "formation_energy_eV_per_atom": -0.398, "structure_is_from": "our own calculations"}, {"formula": "Cu9Ga4", "space_group": "P-43m", "share_of_atoms": 0.21, "formation_energy_eV_per_atom": -0.118, "structure_is_from": "the Materials Project"}, {"formula": "NbGa3", "space_group": "I4/mmm", "share_of_atoms": 0.161, "formation_energy_eV_per_atom": -0.348, "structure_is_from": "the Materials Project"}], "energy_above_that_mixture_meV_per_atom": 14}, "notes_on_the_results": {"notes": ["The relaxed crystal is itself among the listed phases, one from Alexandria.", "No lower state came from starting with parallel spins."]}, "run_times": {"relaxation_and_ground_state": ["The learned potential PET-MAD, first guess at the structure, which DFT may not use (4 atoms): 14 s on 4 vCPUs (AMD EPYC).", "r²SCAN single point, 4 runs (4 atoms): from 6 s (588 k-points, light settings) to 13 s (588 k-points, spin-polarised, light settings) on 4 vCPUs (AMD EPYC), summing to 34 s.", "r²SCAN relaxation (4 atoms, 640 k-points, 5 steps): 11 s on 4 vCPUs (AMD EPYC).", "r²SCAN relaxation (4 atoms, 3,528 k-points, 4 steps): 10 s on 16 vCPUs (AMD EPYC).", "r²SCAN single point with band energies (4 atoms, 686 k-points, bands at 333 k-points): 15 s on 4 vCPUs (AMD EPYC).", "Together these used 7.6 vCPU-minutes."]}}